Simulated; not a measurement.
{"formula": "Cu2MoSe4", "space_group": "I-42m", "property": "lattice thermal conductivity", "of": {"temperature_K": 600}, "method": {"name": "the phonons' Boltzmann equation with three-phonon, four-phonon and isotope scattering, and wave-like tunnelling between branches, on forces from r²SCAN+rVV10", "program": "The DFT code, phono3py 4.13 and FourPhonon 1.3, with our own scripts for the force constants", "known_error": "In our test of r²SCAN+rVV10 near 300 K on 14 crystals of layers or chains, and none of molecules, it was typically a factor of 1.4 from the measured value, and mostly too high."}, "notes": ["The crystal is taken as perfectly ordered, and any mixing of its elements on one kind of site, as in a solid solution, would usually lower the conductivity, and greatly if their masses differ widely.", "The conductivity is a mean over directions, for the perfect lattice as it is at 0 K, whether or not that survives to this temperature.", "The force constants were fitted to the forces in 148 randomly displaced supercells, with Born charges found by perturbation theory with r²SCAN.", "Across weak bonds the value is the least sure: in three layered crystals, other random supercells moved it by 11 to 24%, and the ratio of the best direction to the worst by up to 37%.", "The strongest bonds set the cubic forces' share, which says little of a loosely held atom.", "The carriers' medians are weighted by the heat that each mode carries, and that of the free path needn't be the product of the other two. These medians follow whichever modes still carry the heat, so more scattering can raise them.", "The carriers' speed along a direction is only its part that way, and the figures that name no direction are of the mean.", "Branches are counted from the lowest at each wavevector.", "The phonons' mesh has 1,694 wavevectors, and a listed mode's share of the heat is that of all its equivalent wavevectors together. The modes nearest Γ also stand for the longer waves that the mesh misses, so their shares, and those of the lowest frequencies, depend on the mesh. The four-phonon rates are sampled at random, so the lifetime and share of a mode that is scattered mostly that way can be far off.", "Tunnelling between branches is in the conductivity, and is left out of the shares of the heat and of the medians.", "Wavevectors q are in the reciprocal axes of the conventional cell.", "The remaining notes are on the crystal's structure and ground state.", "r²SCAN+rVV10 puts Cu's and Ag's filled d levels too high, so such a compound's gap is typically 0.6 to 1.1 eV too narrow, and can close."], "structure": {"cell": {"a": 5.502, "c": 10.731}, "sites": [["Cu", "4c", 0, 0.5, 0], ["Mo", "2a", 0, 0, 0], ["Se", "8i", 0.2442, 0.2442, 0.1309]], "relaxed_in": "r²SCAN+rVV10", "starting_structure": "a calculated one, made by putting other elements into a structure from the Materials Project or the Crystallography Open Database and relaxing it with the learned potential PET-OMat"}, "values": {"conductivity_W_per_m_K": 2.2, "conductivity_by_axis_W_per_m_K": {"a": 3.0, "b": 3.0, "c": 0.67}, "isotopically_pure_conductivity_W_per_m_K": 2.3, "conductivity_in_100_nm_grains_W_per_m_K": 1.7, "conductivity_by_axis_within_one_100_nm_grain_W_per_m_K": {"a": 2.4, "b": 2.4, "c": 0.44}, "frequency_below_which_heat_is_carried_in_100_nm_grains_cm-1": {"50%": 48, "90%": 99}, "percent_of_heat_by_the_lowest_three_branches_in_100_nm_grains": 68, "lattice_thermal_diffusivity_mm2_per_s": 1.3, "isochoric_heat_capacity_MJ_per_m3_K": 1.75, "heat_carriers": {"median_free_path_nm": 21, "median_speed_km_per_s": 1.8, "median_lifetime_ps": 9.7, "percent_of_heat_capacity_that_carries_half_the_heat": 1.7}, "heat_carriers_along_the_best_direction": {"median_speed_km_per_s": 1.6, "median_lifetime_ps": 8.7, "percent_of_heat_capacity_that_carries_half_the_heat": 1.2}, "heat_carriers_along_the_worst_direction": {"median_speed_km_per_s": 1.2, "median_lifetime_ps": 22, "percent_of_heat_capacity_that_carries_half_the_heat": 0.19}, "frequency_below_which_heat_is_carried_cm-1": {"50%": 42, "90%": 90}, "percent_of_heat_by_frequency_cm-1": {"0 to 20": 11, "20 to 40": 37, "40 to 60": 25, "60 to 80": 11, "80 to 100": 8, "100 to 120": 2, "120 to 140": 3, "over 140": 3}, "percent_of_heat_by_branch": {"1": 14, "2": 27, "3": 33, "4": 6, "5": 5, "6": 6, "7 to 21": 8}, "modes_that_carry_the_most_heat": [{"branch": 3, "at": "q = (1/11, 0, 1/7)", "equivalent_wavevectors": 8, "frequency_cm-1": 25, "speed_km_per_s": 3.9, "lifetime_ps": 23, "percent_of_heat": 3.1}, {"branch": 3, "at": "q = (1/11, 1/11, 1/7)", "equivalent_wavevectors": 8, "frequency_cm-1": 31, "speed_km_per_s": 3.5, "lifetime_ps": 28, "percent_of_heat": 2.8}, {"branch": 3, "at": "q = (1/11, 0, 0)", "equivalent_wavevectors": 4, "frequency_cm-1": 23, "speed_km_per_s": 4.1, "lifetime_ps": 26, "percent_of_heat": 2.5}, {"branch": 2, "at": "q = (1/11, 0, 0)", "equivalent_wavevectors": 4, "frequency_cm-1": 11, "speed_km_per_s": 2.0, "lifetime_ps": 90, "percent_of_heat": 2.0}, {"branch": 3, "at": "q = (1/11, 1/11, 0)", "equivalent_wavevectors": 4, "frequency_cm-1": 29, "speed_km_per_s": 3.6, "lifetime_ps": 31, "percent_of_heat": 1.9}, {"branch": 2, "at": "q = (2/11, 1/11, 1/7)", "equivalent_wavevectors": 16, "frequency_cm-1": 30, "speed_km_per_s": 2.5, "lifetime_ps": 20, "percent_of_heat": 1.7}, {"branch": 3, "at": "q = (0, 0, 1/7)", "equivalent_wavevectors": 2, "frequency_cm-1": 11, "speed_km_per_s": 2.4, "lifetime_ps": 140, "percent_of_heat": 1.7}, {"branch": 3, "at": "q = (2/11, 1/11, 1/7)", "equivalent_wavevectors": 16, "frequency_cm-1": 48, "speed_km_per_s": 3.4, "lifetime_ps": 10, "percent_of_heat": 1.6}], "heat_capacity_weighted_anharmonic_linewidth_percent_of_frequency": 3.2, "that_linewidth_without_four_phonon_scattering_percent": 1.4, "cubic_forces_at_classical_thermal_displacements_percent_of_harmonic": 25, "four_phonon_percent_of_heat_carrying_phonons_scattering": 20, "tunnelling_percent_of_conductivity": 5}, "ground_state": {"method": "r²SCAN+rVV10", "program": "dft", "energy_above_hull_meV_per_atom": 37, "magnetic_order": "none"}, "notes_on_the_results": {"notes": ["The conductivity would be 29% higher without four-phonon scattering, and 3% lower in the relaxation-time approximation.", "Our own correction for the longest sound waves, which phono3py's mesh samples poorly, gives 8% of the conductivity.", "The grains' walls are taken to scatter every phonon. The conductivity in grains includes 0.10 W/(m K) of tunnelling, which was calculated again with the walls' scattering added to the modes' widths. The values by axis within one grain include tunnelling.", "Tunnelling isn't calculated again for the mean values without four-phonon scattering and with one isotope of each element, but is held at 0.10 W/(m K).", "By the fitted force constants, the lowest optical mode at Γ is 78 cm⁻¹, with 69% of its kinetic energy on Se and 29% on Cu; and the lowest mode of the waves that double the cell, at the zone-boundary point q = (0, 0, 1), is 30 cm⁻¹, moving the atoms mostly perpendicular to c, with 58% of its kinetic energy on Se, 25% on Cu and 18% on Mo. Under 40 cm⁻¹ the fit can be off by tens of cm⁻¹, and can hide a weak instability. A mode can be low because its atoms are heavy, so these shares needn't show which atom is held most loosely.", "A separate calculation of its harmonic spectrum, by frozen waves, found no imaginary mode at its own wavevectors."]}, "run_times": {"this_property": ["Drawing of randomly displaced supercells: 1 s on 4 vCPUs (Intel Xeon).", "r²SCAN+rVV10 single point, 106 runs: from 7 s (28 atoms, 12 k-points) to 22 s (35 atoms, 24 k-points) on 16 vCPUs (AMD EPYC), summing to 23 min.", "r²SCAN+rVV10 single point, 46 runs: from 16 s (21 atoms, 9 k-points) to 37 s (21 atoms, 18 k-points) on 4 vCPUs (AMD EPYC), summing to 20 min.", "r²SCAN DFPT permittivity and Born charges with their ground state (7 atoms, 147 k-points, further k-points of its own for the field's response): 13 s on 16 vCPUs (AMD EPYC).", "phono3py and FourPhonon, phonon Boltzmann transport with three-phonon scattering and randomly sampled four-phonon processes, after a fit of force constants to given forces (7 atoms, 1,694 three-phonon q-points): 16 min on 16 vCPUs (AMD EPYC).", "Together these used 12 vCPU-hours."]}}